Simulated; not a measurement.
{"formula": "KCu2CrCl8", "space_group": "P-1", "property": "band gap", "method": {"name": "HSE06, without phonons or spin–orbit coupling", "program": "dft", "known_error": "In our tests on 44 magnetic insulators of 3d metals, HSE06 missed the measured gap, mostly an edge of absorption, by 0.7 eV on average, and was usually too wide."}, "notes": ["Whether the gap is direct is judged in the zone of the magnetic cell, which is twice as large as the crystal's primitive cell and folds its bands.", "Excitations within a partly filled d shell can absorb light far below this gap.", "The remaining notes are on the crystal's structure and ground state.", "r²SCAN binds monovalent Cu in halides too weakly against divalent Cu and the metal, by 0.3 to 0.5 eV for each Cu atom in our tests against measurement. So it makes the real CuCl, CuBr and CuI unstable, and halides with less Cu too stable.", "r²SCAN+U+rVV10 can choose the wrong magnetic order, or give one to a crystal that really has none."], "caution": "The crystal's structure or ground state is in some doubt; see the notes after the results.", "structure": {"cell": {"a": 5.873, "b": 6.389, "c": 8.233, "alpha": 71.1, "beta": 80.47, "gamma": 85.5}, "sites": [["K", "1a", 0, 0, 0], ["Cu", "2i", 0.4319, 0.4934, 0.2082], ["Cr", "1g", 0, 0.5, 0.5], ["Cl", "2i", 0.1404, 0.4946, 0.7552], ["Cl", "2i", 0.2761, 0.2298, 0.4564], ["Cl", "2i", 0.2727, 0.7594, 0.3271], ["Cl", "2i", 0.4944, 0.7583, 0.939]], "relaxed_in": "r²SCAN+U+rVV10 (U = 1 eV on Cr)", "starting_structure": "a calculated one from the Alexandria database"}, "values": {"band_gap_eV": 2.74, "gap_type": "direct", "least_direct_gap_eV": 2.74, "sizes_of_the_largest_moments_within_atomic_spheres_μB": {"Cr": 2.76, "Cu": 0.66, "Cl": 0.14}}, "ground_state": {"method": "r²SCAN+U+rVV10", "program": "dft", "energy_above_hull_meV_per_atom": 36, "band_gap_eV": 0.92, "magnetic_order": "antiferromagnetic", "kind_of_order_is_decided_in_this_method": false}, "notes_on_the_results": {"notes": ["The remaining notes are on the crystal's structure and ground state.", "The magnetic order is undecided, since the lowest states are too close to rank with confidence."]}, "run_times": {"this_property": ["HSE06 single point with band energies (24 atoms, 18 k-points, bands at 7 k-points, spin-polarised): 1.8 min on 32 vCPUs (Intel Xeon)."]}}